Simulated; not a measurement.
{"formula": "ZrNi2Al5", "space_group": "I4/mmm", "property": "surface energy and work function", "of": {"face": "(0 0 1)", "terminations": ["ZrAl, with 2 Al at 2.15 Å beneath it as cut", "2 Al, with Ni at 1.32 Å beneath it as cut"]}, "method": {"name": "r²SCAN on a slab", "program": "dft", "known_error": "In our r²SCAN tests, work functions were 0.2 eV too low on average and up to 0.7 (37 faces of 16 crystals), and five elements' mean surface energies within 21% of measurement; compounds' are untested."}, "notes": ["The surface stress is rough: in our test on one face of a metal, it went from 0.8 to 1.9 N/m with the mesh and the thickness.", "The cut breaks 25.0 Al–Al (2.93 Å) and 25.0 Zr–Al (2.93 Å) bonds per nm², for the two new faces together.", "The slab's two sides differ, so its energy and stress are their means, and any pair of numbers is in the order of the terminations.", "The slab is bare and stoichiometric. A learned potential (PET-OMat) chose its cut and starting positions, from which r²SCAN relaxed it, with its middle held. A reconstruction may have been missed, and no other thickness was tried."], "values": {"mean_surface_energy_J_per_m2": 2.0, "work_function_eV": [4.2, 3.84], "mean_tensile_surface_stress_averaged_over_directions_N_per_m": 0.2, "outer_atoms_move_out_from_slab_middle_A": [{"Zr": -0.06, "Al": 0.0}, {"Al": -0.09}]}, "structure": {"cell": {"a": 3.999, "c": 14.469}, "sites": [["Zr", "2a", 0, 0, 0], ["Ni", "4e", 0, 0, 0.2394], ["Al", "2b", 0, 0, 0.5], ["Al", "8g", 0, 0.5, 0.1483]], "relaxed_in": "r²SCAN", "starting_structure": "a calculated one from the Materials Project", "slab": {"atoms": 16, "thickness_A": 14.5, "surface_cell": {"a": 4.0, "b": 4.0, "gamma": 90.0}}}, "ground_state": {"method": "r²SCAN", "program": "dft", "energy_above_hull_meV_per_atom": 3, "magnetic_order": "none"}, "run_times": {"this_property": ["The learned potential PET-OMat, first guess at the structure, which DFT may not use (8 atoms): 10 s on 4 vCPUs (AMD EPYC).", "The learned potential PET-OMat, screening and relaxations of candidate slabs, 3 runs (at most 112 atoms): from 38 s (1 face) to 3.2 min (14 faces) on 16 vCPUs (AMD EPYC), summing to 4.5 min.", "r²SCAN relaxation in a fixed cell (40 atoms, 28 k-points, cell with vacuum, 5 steps): 4 s on one H100 GPU.", "r²SCAN relaxation in a fixed cell (16 atoms, 100 k-points, cell with vacuum, 6 steps): 24 s on 4 vCPUs (AMD EPYC 9R45).", "r²SCAN relaxation in a fixed cell (48 atoms, 25 k-points, cell with vacuum, 4 steps): 30 s on 16 vCPUs (AMD EPYC).", "r²SCAN single point, 3 runs: from 18 s (16 atoms, 833 k-points) to 72 s (40 atoms, 60 k-points, cell with vacuum) on 16 vCPUs, summing to 2.1 min.", "r²SCAN single point, 3 runs: from 33 s (16 atoms, 196 k-points, cell with vacuum) to 65 s (8 atoms, 1,800 k-points) on 4 vCPUs (Intel Xeon), summing to 2.2 min.", "r²SCAN relaxation in a fixed cell (24 atoms, 50 k-points, cell with vacuum, 5 steps): 40 s on 16 vCPUs (AMD EPYC).", "r²SCAN single point (24 atoms, 98 k-points, cell with vacuum): 44 s on 16 vCPUs (AMD EPYC).", "r²SCAN single point (8 atoms, 1,666 k-points): 44 s on 4 vCPUs (AMD EPYC).", "Together these used 2.5 vCPU-hours and 4 s of an H100.", "These runs were for 4 cuts of its faces together."]}}